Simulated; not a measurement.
{"series": "CH4* → CH3* + H* on Rh(111)", "what_changes": "the layer that covers the face", "about": "These values are gathered from the members' own records, and the series may have further members that aren't given here. A pair of members is compared in the methods that have both. The methods disagree on it if two put it in opposite orders, each by more than any stated margin, and it's otherwise too close to tell if one is within that margin. Signs are counted likewise. A percentage is null where the mean size is within the margin. Agreement between methods doesn't show that they're right.", "quantities": [{"quantity": "the top above the free molecule, in eV", "methods_and_checks": ["Plane-wave PAW DFT. rev-vdW-DF2 made the structures and vibrations, from starts that learned potentials proposed, and r²SCAN+rVV10, optB88-vdW and RPBE are single points on those structures. optB88-vdW is close kin to rev-vdW-DF2, so their agreement shows little. RPBE has no dispersion, so it binds large fragments too weakly, to the slab and to each other. A star marks what is adsorbed. Energies are electronic, with no zero-point energy unless they say so. PET-MAD ran with D3 dispersion. A covered cell keeps its whole layer, and no barrier to getting through that is counted. Against 15 barriers of small molecules on Ru, Rh, Ir and NiAl, derived from measurements (three are those of functionals that match molecular beams, one of them RPBE), the mean absolute error was 0.41 eV (46% of the mean size) in rev-vdW-DF2, 0.50 (55%) in r²SCAN+rVV10, 0.35 (39%) in optB88-vdW and 0.16 (18%) in RPBE. On average rev-vdW-DF2 put the 7 from the gas 0.56 eV (77%) too low, the 5 splittings on the surface 0.29 eV (31%) too low and the 3 recombinations 0.28 eV (22%) too high. In rev-vdW-DF2, 29 differences between them of over 0.2 eV (0.87 on average) were 58% off, and 86% had the right sign. So rev-vdW-DF2 missed our pass mark (0.2 eV and 25%, with differences under 50% off and 85% right in sign). RPBE met it. Trends between faces are barely tested. No measured case had a halogen, a precursor or a large ligand, or was on Mo or a silicide. That check is of clean faces. Among spectators only two values were checked, water's binding among O on Ru and CO's barrier to burning among O on Rh (with 0.44 of a layer, against the measured 0.5), and the mean absolute error was 0.18 eV (20% of the mean size) in rev-vdW-DF2, 0.33 (37%) in r²SCAN+rVV10, 0.18 (21%) in optB88-vdW and 0.27 (30%) in RPBE. These are too few for a pass."], "members": [{"member": "none", "rev-vdW-DF2": 0.47, "r²SCAN+rVV10": 0.37, "optB88-vdW": 0.53, "RPBE": 1.03}, {"member": "CH*, 4 in the cell, or 4.0 a nm²", "rev-vdW-DF2": 0.47, "r²SCAN+rVV10": 0.37, "optB88-vdW": 0.5, "RPBE": 1.02}, {"member": "CHC*, 4 in the cell, or 4.0 a nm²", "note": "Its own record lists doubts. ", "rev-vdW-DF2": 0.56, "r²SCAN+rVV10": 0.45, "optB88-vdW": 0.59, "RPBE": 1.25}, {"member": "CH3*, 6 in the cell, or 6.0 a nm²", "note": "Its own record lists doubts.", "rev-vdW-DF2": 0.64, "r²SCAN+rVV10": 0.64, "optB88-vdW": 0.46, "RPBE": 1.1}, {"member": "CH3*, 8 in the cell, or 7.9 a nm²", "note": "Its own record lists doubts. ", "rev-vdW-DF2": 1.46, "r²SCAN+rVV10": 1.4, "optB88-vdW": 1.36, "RPBE": 2.25}], "agreement": {"margin": 0.05, "all methods but RPBE": {"on_each_member's_sign": {"agree": 5, "disagree": 0}, "on_each_pair's_order": {"agree": 6, "disagree": 2, "too_close_to_tell": 2}}, "all methods": {"on_each_member's_sign": {"agree": 5, "disagree": 0}, "on_each_pair's_order": {"agree": 6, "disagree": 2, "too_close_to_tell": 2}}, "r²SCAN+rVV10 against rev-vdW-DF2": {"on_each_member's_sign": {"agree": 5, "disagree": 0}, "on_each_pair's_order": {"agree": 9, "disagree": 0, "too_close_to_tell": 1}, "mean_difference": -0.074, "mean_absolute_difference_as_percent_of_the_mean_size": 10.3, "mean_absolute_difference_in_changes_between_members_as_percent_of_their_mean_size": 12.1}, "optB88-vdW against rev-vdW-DF2": {"on_each_member's_sign": {"agree": 5, "disagree": 0}, "on_each_pair's_order": {"agree": 6, "disagree": 2, "too_close_to_tell": 2}, "mean_difference": -0.032, "mean_absolute_difference_as_percent_of_the_mean_size": 11.1, "mean_absolute_difference_in_changes_between_members_as_percent_of_their_mean_size": 28.4}, "RPBE against rev-vdW-DF2": {"on_each_member's_sign": {"agree": 5, "disagree": 0}, "on_each_pair's_order": {"agree": 8, "disagree": 1, "too_close_to_tell": 1}, "mean_difference": 0.61, "mean_absolute_difference_as_percent_of_the_mean_size": 84.7, "mean_absolute_difference_in_changes_between_members_as_percent_of_their_mean_size": 37.2}}}]}